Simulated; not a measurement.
{"formula": "CH4BaN6O4", "space_group": "P-1", "property": "band gap", "method": {"name": "HSE06, without phonons or spin–orbit coupling, but for the values that name the coupling", "program": "dft", "known_error": "In our tests on crystals other than halides to which it gave 4 to 6 eV, HSE06 missed 14 measured band gaps by 0.4 eV on average, nearly always too narrow, and 28 edges of absorption by as much, either way."}, "notes": ["Coordinates of k are in the reciprocal axes of the conventional cell."], "structure": {"cell": {"a": 6.569, "b": 7.137, "c": 8.177, "alpha": 103.29, "beta": 98.14, "gamma": 113.06}, "sites": [["Ba", "2i", 0.1592, 0.1315, 0.2986], ["C", "2i", 0.2481, 0.4778, 0.9305], ["O", "2i", 0.2148, 0.9307, 0.5551], ["O", "2i", 0.2217, 0.9846, 0.961], ["O", "2i", 0.2279, 0.5694, 0.3581], ["O", "2i", 0.3466, 0.801, 0.2169], ["N", "2i", 0.1771, 0.3079, 0.7876], ["N", "2i", 0.2003, 0.4431, 0.0825], ["N", "2i", 0.2606, 0.3893, 0.6667], ["N", "2i", 0.2606, 0.6088, 0.2173], ["N", "2i", 0.3699, 0.6597, 0.898], ["N", "2i", 0.3754, 0.5979, 0.7318], ["H", "2i", 0.2256, 0.7995, 0.496], ["H", "2i", 0.2668, 0.8683, 0.9566], ["H", "2i", 0.3611, 0.0222, 0.6411], ["H", "2i", 0.3674, 0.1109, 0.9795]], "relaxed_in": "r²SCAN+rVV10", "starting_structure": "a calculated one from the Materials Cloud three-dimensional crystals database, as copied in the data set Massive Atomic Diversity"}, "values": {"band_gap_eV": 4.27, "gap_type": "direct", "valence_top_at": "zone-boundary point k = (0.5, 0, 0)", "conduction_bottom_at": "zone-boundary point k = (0.5, 0, 0)", "least_direct_gap_eV": 4.27, "band_gap_with_spin_orbit_eV": 4.27}, "ground_state": {"method": "r²SCAN+rVV10", "program": "dft", "energy_above_hull_meV_per_atom": 362, "band_gap_eV": 3.39, "magnetic_order": "none"}, "notes_on_the_results": {"notes": ["Spin–orbit coupling doesn't change the gap in r²SCAN on this structure, and so is taken not to change HSE06's."]}, "run_times": {"this_property": ["HSE06 single point with band energies (32 atoms, 18 k-points, bands at 6 k-points): 18 s on 16 vCPUs (AMD EPYC).", "r²SCAN single point, 2 runs (32 atoms): 7 s (36 k-points) and 16 s (140 k-points) on 16 vCPUs (AMD EPYC).", "r²SCAN single point with band energies, 3 runs (32 atoms, 36 k-points): from 10 s (bands at 38 k-points) to 17 s (bands at 129 k-points) on 16 vCPUs (AMD EPYC), summing to 38 s.", "r²SCAN+SOC single point with band energies (32 atoms, 36 k-points, with a search for the band edges over many further k-points): 22 s on 16 vCPUs (AMD EPYC).", "Together these used 27 vCPU-minutes.", "Of these, the runs added for a study of the band edges with spin–orbit coupling (methods run: r²SCAN, r²SCAN+SOC) used 22 vCPU-minutes.", "A calculation may also rest on runs that weren't added for it."]}}